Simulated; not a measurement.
{"formula": "C13H13ClN2O2", "space_group": "P2_1", "property": "spin–orbit splittings at the band edges", "method": {"name": "r²SCAN with spin–orbit coupling", "program": "dft", "known_error": "In our tests on 11 semiconductors with no atom heavier than tellurium, r²SCAN's split-off energies were typically 5% under the measured ones (in Carrier and Wei, arXiv:cond-mat/0403409), while its gaps are usually too narrow, and its spin splittings have had only one test against measurement (Sakano et al., arXiv:1205.3005)."}, "notes": ["The bands, and so the gap, were made self-consistent with spin–orbit coupling, with no atom moved.", "Coordinates of k are in the reciprocal axes of the conventional cell.", "The remaining notes are on the crystal's structure and ground state.", "In a crystal of molecules, the gap in r²SCAN+rVV10 was typically 35 to 45% narrower than by G₀W₀ in our tests."], "values": {"r²SCAN_gap_without_the_coupling_eV": 3.23, "r²SCAN_gap_with_the_coupling_eV": 3.23, "valence_top_at": "zone-boundary point k = (0, 0, 0.5)", "conduction_bottom_at": "zone-boundary point k = (0.5, 0, 0)", "valence_spin_splitting_meV": 0, "valence_spin_splitting_coefficient_α_eV_Å": "under 0.05", "conduction_spin_splitting_meV": 0, "conduction_spin_splitting_coefficient_α_eV_Å": "under 0.05"}, "structure": {"cell": {"a": 7.743, "b": 6.848, "c": 11.066, "beta": 93.58}, "sites": [["C", "2a", 0.0505, 0, 0.1796], ["C", "2a", 0.0946, 0.8812, 0.0845], ["C", "2a", 0.0944, 0.9401, 0.2975], ["C", "2a", 0.1831, 0.7073, 0.1071], ["C", "2a", 0.1835, 0.7675, 0.3218], ["C", "2a", 0.2161, 0.9728, 0.7479], ["C", "2a", 0.2291, 0.6502, 0.2259], ["C", "2a", 0.2995, 0.1686, 0.7632], ["C", "2a", 0.3254, 0.4615, 0.2513], ["C", "2a", 0.3384, 0.2783, 0.6644], ["C", "2a", 0.3407, 0.2438, 0.8804], ["C", "2a", 0.4223, 0.4603, 0.6795], ["C", "2a", 0.4254, 0.4178, 0.8922], ["H", "2a", 0.0181, 0.6361, 0.8368], ["H", "2a", 0.0577, 0.9255, -0.0077], ["H", "2a", 0.0779, -0.0171, 0.7621], ["H", "2a", 0.2294, 0.9141, 0.6575], ["H", "2a", 0.2171, 0.613, 0.0338], ["H", "2a", 0.2172, 0.7229, 0.4141], ["H", "2a", 0.274, 0.8705, 0.8146], ["H", "2a", 0.3064, 0.2275, 0.5731], ["H", "2a", 0.3062, 0.1672, 0.9609], ["H", "2a", 0.4274, 0.5301, 0.5015], ["H", "2a", 0.4633, 0.4802, 0.9797], ["H", "2a", 0.4649, 0.1546, 0.1931], ["H", "2a", 0.4722, 0.2026, 0.3945], ["O", "2a", 0.3599, 0.3583, 0.1617], ["O", "2a", 0.3647, 0.4192, 0.3603], ["N", "2a", 0.4631, 0.573, 0.588], ["N", "2a", 0.4658, 0.522, 0.7941], ["Cl", "2a", 0.033, 0.0828, 0.4175]], "relaxed_in": "r²SCAN+rVV10", "starting_structure": "a measured one from the Crystallography Open Database"}, "ground_state": {"method": "r²SCAN+rVV10", "program": "dft", "energy_above_hull_meV_per_atom": 191, "magnetic_order": "none"}, "notes_on_the_results": {"notes": ["Without the coupling, neither edge is a threefold level that lies clear of the other bands, so no split-off energy is given.", "Spins at the valence edge: the band's two branches lie within 1 meV of each other. Near the zone-boundary point k = (0, 0, 0.5) they have no splitting that is linear in k, or one with a coefficient under 0.05 eV Å.", "Spins at the conduction edge: the band's two branches lie within 1 meV of each other. Near the zone-boundary point k = (0.5, 0, 0) they have no splitting that is linear in k, or one with a coefficient under 0.05 eV Å."]}, "run_times": {"this_property": ["r²SCAN single point, 2 runs (62 atoms): 8 s (18 k-points) and 23 s (72 k-points) on 16 vCPUs (AMD EPYC).", "r²SCAN single point with band energies, 2 runs (62 atoms, 18 k-points): 28 s (bands at 69 k-points) and 28 s (bands at 43 k-points) on 16 vCPUs (AMD EPYC).", "r²SCAN+SOC single point with band energies (62 atoms, 18 k-points, with a search for the band edges over many further k-points): 2.0 min on 16 vCPUs (AMD EPYC).", "Together these used 56 vCPU-minutes."]}}